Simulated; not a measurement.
{"formula": "V3OF11", "space_group": "Pc", "property": "magnetic ordering temperature, exchange couplings and magnons", "method": {"name": "r²SCAN+U+rVV10 (U = 1 eV on V) fit to collinear orders' energies, with a classical Monte Carlo", "program": "The DFT code and UppASD 6.0.2", "known_error": "On oxides and fluorides with a U it was mostly too low, and came within a quarter of the measured ordering temperature for 7 of 9 in our first test but only 1 of 11 in a second, where it gave 0.1 to 2 times the measured one, and it was far too high for a ferromagnetic iodide."}, "notes": ["These values belong to the calculated collinear order, which may well not be the real one, and another order would have others.", "The couplings are from the energies of collinear orders, with the relaxed crystal held. 14 runs were made, in cells of up to 60 atoms. The k-meshes have 15 to 32 points.", "The Curie–Weiss temperature is much rougher than an ordering temperature, and can have the wrong sign where couplings compete.", "A coupling's neighbours are the number of such pairs that an atom of its first site has, on average.", "With the same couplings, quantum spins S would have mean-field and Curie–Weiss temperatures (S + 1)/S times as large as these classical ones.", "With a U the couplings and magnons may still be too strong. Classical spins order too low, which can hide that in the temperature.", "An element's sites are numbered as they come in the structure.", "The remaining notes are on the crystal's structure and ground state.", "In our tests on five chlorides and bromides, the gap in r²SCAN with a U was up to 1.5 eV too narrow. We have tested no fluoride, whose gap may be several eV too narrow.", "r²SCAN+U+rVV10 can choose the wrong magnetic order, or give one to a crystal that really has none.", "A U can give moments to a compound with one d electron that really has none, as it does the metal SrVO₃, and VO₂, whose ions really pair."], "caution": "Some of these results are doubtful; see the notes after them.", "values": {"neel_temperature_K": 12, "mean_field_temperature_K": 27, "curie_weiss_temperature_K": -26, "model_keeps_the_order": true, "magnon_bandwidth_meV": 14, "fastest_magnon_speed_km_per_s": 5.6, "mean_spins_with_what_they_induce_μB": {"V2": 1.0, "V3": 1.0}, "chief_couplings": [{"pair": "V2–V2", "distance_Å": 3.64, "neighbours": 2, "spins": "opposed", "J_meV": -1.77}, {"pair": "V2–V2", "distance_Å": 3.64, "neighbours": 2, "spins": "opposed", "J_meV": -1.69}, {"pair": "V2–V2", "distance_Å": 4.94, "neighbours": 2, "spins": "parallel", "J_meV": 0.07}, {"pair": "V3–V3", "distance_Å": 3.64, "neighbours": 2, "spins": "opposed", "J_meV": -1.78}, {"pair": "V3–V3", "distance_Å": 3.64, "neighbours": 2, "spins": "opposed", "J_meV": -1.7}, {"pair": "V3–V3", "distance_Å": 4.94, "neighbours": 2, "spins": "parallel", "J_meV": 0.07}]}, "structure": {"cell": {"a": 13.87, "b": 4.945, "c": 5.35, "beta": 98.39}, "sites": [["V", "2a", 0, 0.2336, 0], ["V", "2a", 0.3307, 0.2502, 0.5925], ["V", "2a", 0.6643, 0.25, 0.2593], ["O", "2a", 0.0308, 0.0612, 0.2543], ["F", "2a", 0.1101, 0.3669, 0.9379], ["F", "2a", 0.2131, 0.1273, 0.5716], ["F", "2a", 0.2955, 0.4397, 0.2774], ["F", "2a", 0.3654, 0.0604, 0.9069], ["F", "2a", 0.448, 0.3742, 0.6117], ["F", "2a", 0.5467, 0.1265, 0.2379], ["F", "2a", 0.6296, 0.4397, 0.944], ["F", "2a", 0.699, 0.0607, 0.5737], ["F", "2a", 0.7818, 0.372, 0.2781], ["F", "2a", 0.8819, 0.1265, 0.8973], ["F", "2a", 0.9608, 0.4548, 0.6182]], "relaxed_in": "r²SCAN+U+rVV10 (U = 1 eV on V)", "starting_structure": "a calculated one from the Materials Project"}, "ground_state": {"method": "r²SCAN+U+rVV10", "program": "dft", "energy_above_hull_meV_per_atom": 2, "magnetic_order": "antiferromagnetic"}, "notes_on_the_results": {"notes": ["They are fitted to E = −Σ J e·e over pairs of unit vectors, so a positive J favours parallel spins. There are 8 couplings, out to 9.2 Å, which take in those of longer bonds. Of the couplings, 2 are too small to tell from none, and taken as none. The fit has no separate term for 15 bonds within that reach, the shortest at 5.21 Å, so their couplings are either missing or taken in by others. The fit misses the energies by 0.00 meV per spin, where those energies span 6.9 meV per spin.", "All of one atom's couplings add up to: V2 +7.06, V3 +7.09 meV. In such a sum each counts as positive where it favours this order. In the model, parallel spins lie 6.9 meV per spin above this order, with the structure held.", "In the model this order is stable against every small turn, so no spiral, canting or other order lies lower.", "In one direction its order has next to no stiffness, since its layers or chains are hardly coupled or since couplings cancel, and a lone layer or chain of such spins never quite orders. So the Monte Carlo's figure is only an estimate: the temperature at which the order spreads across the finite sample that was simulated, or across one of its layers. Whether and where the real crystal orders would depend on its anisotropy and on quantum fluctuations, which are left out.", "The magnons are from linear spin-wave theory without anisotropy. The long waves' speed in the slowest direction couldn't be settled."]}, "run_times": {"this_property": ["r²SCAN+U+rVV10 single point, 14 runs (spin-polarised): from 20 s (30 atoms, 32 k-points) to 47 s (60 atoms, 16 k-points) on 16 vCPUs, summing to 7.9 min.", "UppASD, classical Heisenberg Monte Carlo temperature scan with the model's ground state and spin waves (4 spins and 12 couplings per cell, supercells of some thousands of spins): 33 s on 16 vCPUs (AMD EPYC).", "Together these used 2.2 vCPU-hours."]}}